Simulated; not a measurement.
{"formula": "MgZr(SO4)3", "space_group": "R3c", "property": "refractive index and optical absorption", "method": {"name": "r²SCAN by independent particles, moved to HSE06's gap, without excitons, local fields, phonons or spin–orbit coupling", "program": "dft", "known_error": "In our tests on 54 crystals with direct gaps over 1.2 eV, it missed the refractive index measured below the gap by 3% on average, while Abbe numbers were about a quarter too high, and absorption near the edge was often only half the measured."}, "notes": ["The remaining notes are on the crystal's structure and ground state.", "The gap in r²SCAN is typically 20 to 30% too narrow, by our tests."], "structure": {"cell": {"a": 8.748, "c": 22.494}, "sites": [["Mg", "6a", 0, 0, -0.001], ["Zr", "6a", 0, 0, 0.2116], ["S", "18b", 0.0112, 0.2922, 0.1026], ["O", "18b", 0.0264, 0.2077, 0.7625], ["O", "18b", 0.0325, 0.2071, 0.0507], ["O", "18b", 0.1548, 0.4639, 0.8232], ["O", "18b", 0.1613, 0.4651, 0.1124]], "relaxed_in": "r²SCAN", "starting_structure": "a calculated one from the Materials Project"}, "values": {"refractive_index_at_long_wavelengths": 1.59, "electronic_permittivity": 2.54, "refractive_index_at_589_nm": 1.61, "refractive_index_at_589_nm_by_polarisation": {"across c": 1.61, "along c": 1.6}, "birefringence_at_long_wavelengths": 0.006, "birefringence_at_589_nm": 0.007, "abbe_number": 50, "onset_of_direct_absorption_at_1_per_μm_eV": 6.05, "onset_above_band_gap_eV": 0.09, "onset_of_direct_absorption_at_10_per_μm_eV": 6.28, "direct_absorption_at_589_nm_per_μm": 0, "efficiency_of_an_ideal_solar_cell_0.5_μm_thick_by_direct_absorption_percent": 0.0}, "ground_state": {"method": "r²SCAN", "program": "dft", "energy_above_hull_meV_per_atom": 0, "magnetic_order": "none"}, "notes_on_the_results": {"notes": ["Every transition is moved up by 1.20 eV, which makes the least direct gap 5.97 eV, as in HSE06. That is also its band gap, to within 0.02 eV.", "The transition across r²SCAN's least direct gap, at Γ, is forbidden or nearly so: its Kane energy 2|p|²/m is under 0.01 eV. The first transition at that point whose mean Kane energy is 1 eV or more lies 0.58 eV higher.", "Up to 13 eV, the mean ε₂, smoothed, has peaks of 3.6 at 6.7 eV, 1.2 at 8.6 eV, 1.1 at 9.3 eV and 3.1 at 11.6 eV.", "The onsets share the error of HSE06's gap. In our tests on crystals other than halides to which it gave 4 to 6 eV, HSE06 missed 14 measured band gaps by 0.4 eV on average, nearly always too narrow, and 28 edges of absorption by as much, either way."]}, "run_times": {"this_property": ["HSE06 single point with band energies (34 atoms, 16 k-points, bands at 2 k-points): 50 s on 16 vCPUs (AMD EPYC).", "r²SCAN single point with independent-particle optics, 2 runs (34 atoms, 50 k-points): 54 s (1 k-point for the optics, 76 empty bands) and 18 min (115 empty bands) on 4 vCPUs (AMD EPYC).", "Together these used 87 vCPU-minutes."]}}